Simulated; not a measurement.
{"formula": "AgCrTiS4", "space_group": "P1", "property": "relaxed structure and formation energy", "method": {"name": "r²SCAN", "program": "dft", "known_error": "On compounds other than oxides and halides in our tests, it missed measured formation enthalpies by 0.06 eV per atom and volumes by 1.6% on average. Its competing phases and elements may have used any of our builds. Put on one zero, their energies agreed within 0.13 meV per atom in nine of ten, but about one magnetic run in fifty ended in another state."}, "notes": ["A learned potential took the relaxation's first steps, and DFT finished it. No distortion of lower symmetry was looked for, except any that an order of spins or orbitals brings, so the crystal may be unstable against one.", "The hull is built from a list of measured and predicted phases of these elements, in the same method. Most of those were relaxed by a learned potential and then loosely by DFT, which in a few left the potential's cell as it was.", "In our tests the cohesive energies of 22 transition metals missed by 0.4 eV per atom on average, and a compound carries its elements' errors in proportion.", "A label such as Ag1 counts that element's sites, in the structure's order.", "The formation energy is relative to fcc Ag, antiferromagnetic bcc Cr, ω-Ti (lower in r²SCAN than its usual form) and orthorhombic S₈.", "Its gap is called direct or indirect in the zone of the magnetic cell, which is twice as large as the crystal's primitive cell and folds its bands.", "r²SCAN can choose the wrong magnetic order, or give one to a crystal that really has none."], "caution": "Some of these results are doubtful; see the notes after them.", "values": {"formation_energy_eV_per_atom": -1.052, "energy_above_hull_meV_per_atom": 15, "cohesive_energy_eV_per_atom": 4.32, "band_gap_eV": 0.82, "gap_is_direct": false, "least_direct_gap_eV": 0.83, "density_g_per_cm3": 4.02, "volume_Å3_per_atom": 19.82, "magnetic_order": "antiferromagnetic", "kind_of_order_is_decided_in_this_method": true, "net_moment_μB_per_formula_unit": 0.0, "dimensions_of_bonding": 3, "is_polar": true, "nearest_neighbours_Å": {"Ti–S": 2.34, "Ag–S": 2.38, "Cr–S": 2.38}, "neighbours": {"Ag1": "6 S at 2.71 to 2.82 Å [AgS₆ octahedron, angles 74 to 105°]", "Ag2": "4 S at 2.40 to 2.68 Å and 1 Cr at 3.14 Å [AgS₄, with angles of 80 to 136°]", "Ag3": "4 S at 2.40 to 2.73 Å and 1 Ti at 3.12 Å [AgS₄, with angles of 81 to 136°]", "Ag4": "4 S (1 at 2.38 and 3 at 2.60 Å) and 1 Ti at 2.98 Å [AgS₄, with angles of 86, 127, 128 and 129°]", "Cr1": "6 S (3 at 2.42, 2 at 2.43 and 1 at 2.44 Å) and 1 Ag at 3.14 Å [CrS₆ octahedron]", "Cr2, Cr3 and Cr4": "6 S at 2.38 to 2.43 Å [CrS₆ octahedron, angles 86 to 93°]", "Ti1 and Ti4": "6 S at 2.35 to 2.56 Å and 1 Ag at 2.98 to 3.12 Å [TiS₆ octahedron, angles 81 to 95°]", "Ti2 and Ti3": "6 S at 2.34 to 2.54 Å [TiS₆ octahedron, angles 82 to 96°]", "S1, S2, S5 and S7": "2 Cr at 2.38 to 2.42 Å, 1 Ag at 2.40 to 2.62 Å and 1 Ti at 2.36 to 2.52 Å", "S3 and S8": "1 Cr at 2.40 to 2.42 Å, 2 Ti at 2.38 to 2.54 Å and 1 Ag at 2.60 to 2.72 Å", "S4, S6 and S12": "1 Ti at 2.34 to 2.35 Å, 2 Cr at 2.41 to 2.44 Å and 1 Ag at 2.71 to 2.78 Å", "S9 and S10": "2 Ti at 2.37 to 2.39 Å and 1 Cr at 2.41 Å", "S11": "1 Ag at 2.38 Å, 1 Cr at 2.39 Å and 2 Ti at 2.47 and 2.48 Å", "S13, S15 and S16": "1 Cr at 2.41 to 2.42 Å, 2 Ti at 2.44 to 2.56 Å and 2 Ag at 2.60 to 2.82 Å", "S14": "2 Cr at 2.40 and 2.43 Å, 1 Ti at 2.46 Å and 2 Ag at 2.65 and 2.67 Å"}, "shortest_distances_of_other_pairs_Å": {"Cr–Ti": 3.26, "Ag–Ag": 3.35, "Cr–Cr": 3.42, "Ti–Ti": 3.46}, "lowest_mixture_of_other_formulas": [{"formula": "AgCrS2", "space_group": "R-3m", "share_of_atoms": 0.571, "formation_energy_eV_per_atom": -0.744, "structure_is_by_analogy": true}, {"formula": "TiS2", "space_group": "P-3m1", "share_of_atoms": 0.429, "formation_energy_eV_per_atom": -1.498, "structure_is_from": "the Materials Project"}], "energy_above_that_mixture_meV_per_atom": 15}, "structure": {"cell": {"a": 5.989, "b": 6.926, "c": 13.814, "alpha": 75.56, "beta": 89.68, "gamma": 89.92}, "sites": [["Ag", "1a", 0, 0, 0], ["Ag", "1a", 0.0165, 0.2492, 0.5216], ["Ag", "1a", 0.0259, 0.7312, 0.5247], ["Ag", "1a", 0.6638, 0.4871, 0.0281], ["Cr", "1a", 0.0127, 0.1263, 0.7561], ["Cr", "1a", 0.1612, 0.1255, 0.249], ["Cr", "1a", 0.1608, 0.6321, 0.2486], ["Cr", "1a", 0.5055, 0.3796, 0.7546], ["Ti", "1a", 0.0336, 0.6173, 0.7576], ["Ti", "1a", 0.5099, 0.9018, 0.7567], ["Ti", "1a", 0.6252, 0.8756, 0.2508], ["Ti", "1a", 0.6253, 0.3754, 0.2506], ["S", "1a", -0.0105, 0.3324, 0.3427], ["S", "1a", -0.0126, 0.8303, 0.3461], ["S", "1a", 0.1766, 0.8267, 0.8607], ["S", "1a", 0.1796, 0.3231, 0.8606], ["S", "1a", 0.3129, 0.4306, 0.1437], ["S", "1a", 0.321, 0.9321, 0.1416], ["S", "1a", 0.3429, 0.1852, 0.651], ["S", "1a", 0.3529, 0.6822, 0.6516], ["S", "1a", 0.4838, 0.0756, 0.3559], ["S", "1a", 0.4838, 0.5747, 0.3557], ["S", "1a", 0.6757, 0.5824, 0.8502], ["S", "1a", 0.6771, 0.0837, 0.8594], ["S", "1a", 0.8276, 0.1716, 0.1495], ["S", "1a", 0.8404, 0.4264, 0.6551], ["S", "1a", 0.8273, 0.6851, 0.1488], ["S", "1a", 0.8448, 0.9321, 0.6527]], "relaxed_in": "r²SCAN", "before_relaxation": {"source": "a calculated one from the Alexandria database", "space_group": "P1", "cell": {"a": 5.969, "b": 6.921, "c": 13.896, "alpha": 75.8, "beta": 89.64, "gamma": 89.92}, "sites": [["Ag", "1a", 0, 0, 0], ["Ag", "1a", 0.0046, 0.2124, 0.5201], ["Ag", "1a", 0.0343, 0.7493, 0.5239], ["Ag", "1a", 0.6851, 0.485, 0.028], ["Cr", "1a", 0.0187, 0.1308, 0.7554], ["Cr", "1a", 0.1786, 0.125, 0.2496], ["Cr", "1a", 0.1792, 0.6265, 0.25], ["Cr", "1a", 0.5102, 0.3837, 0.7545], ["Ti", "1a", 0.0352, 0.6071, 0.7538], ["Ti", "1a", 0.4972, 0.9119, 0.7593], ["Ti", "1a", 0.6284, 0.8744, 0.2522], ["Ti", "1a", 0.6319, 0.3763, 0.2489], ["S", "1a", 0.0014, 0.3305, 0.3417], ["S", "1a", 0.0015, 0.8294, 0.3439], ["S", "1a", 0.1734, 0.8305, 0.8603], ["S", "1a", 0.1877, 0.3246, 0.8612], ["S", "1a", 0.3213, 0.4289, 0.1418], ["S", "1a", 0.3278, 0.9283, 0.1422], ["S", "1a", 0.346, 0.1924, 0.6492], ["S", "1a", 0.3615, 0.6864, 0.6523], ["S", "1a", 0.495, 0.0748, 0.3572], ["S", "1a", 0.4951, 0.5706, 0.3574], ["S", "1a", 0.6788, 0.588, 0.8493], ["S", "1a", 0.6839, 0.0926, 0.8584], ["S", "1a", 0.8421, 0.166, 0.1512], ["S", "1a", 0.8426, 0.4268, 0.6514], ["S", "1a", 0.8425, 0.6811, 0.1518], ["S", "1a", 0.848, 0.9304, 0.6575]]}}, "notes_on_the_results": {"notes": ["Through its 4 to 6 S, each Ag shares faces with 0 to 1 Cr and 0 to 1 Ti, edges with 0 to 2 Cr and 0 to 1 Ti, and corners with 2 Ag (Ag–S–Ag 78 to 96°), 2 to 6 Cr and 3 to 7 Ti. Through its 6 S, Cr1 shares faces with 2 Ag, edges with 2 Cr and 4 Ti, and corners with 2 Ag. Through their 6 S, Cr2 and Cr3 each share edges with 1 Ag, 2 Cr and 4 Ti, and corners with 4 Ag. Through its 6 S, Cr4 shares edges with 2 Cr and 4 Ti, and corners with 7 Ag. Through its 6 S, each Ti shares a face with 0 to 1 Ag, edges with 0 to 1 Ag, 4 Cr and 2 Ti, and corners with 3 to 7 Ag.", "Another structure of this formula, one from the Materials Project in space group I2_12_12_1, lies 11 meV per atom below the crystal. That structure has a formation energy of −1.063 eV per atom and 19.2 Å³ per atom, and is listed with 14 atoms in its primitive cell. On its own mesh of k-points, that structure's gap is 0.1 eV in r²SCAN (a full calculation may find another magnetic order, and a gap that differs by about 1 eV).", "The AgCrS₂ in the mixture lies 14 meV per atom below a measured form, which is in space group R3m (COD 1534298).", "Without a U, the gap in r²SCAN of a compound with moments on an open d shell can be several times too narrow."]}, "run_times": {"relaxation_and_ground_state": ["The learned potential PET-OMat, first guess at the structure, which DFT may not use (28 atoms): 12 s on 4 vCPUs (AMD EPYC).", "r²SCAN single point, 47 runs: from 13 s (28 atoms, 36 k-points, spin-polarised, light settings) to 4.8 min (56 atoms, 48 k-points, spin-polarised) on 16 vCPUs, summing to 46 min.", "r²SCAN relaxation, 4 runs (spin-polarised): from 3.0 min (28 atoms, 40 k-points, 10 steps) to 5.2 min (56 atoms, 20 k-points, 7 steps) on 16 vCPUs (Intel Xeon), summing to 16 min.", "r²SCAN single point with band energies, 2 runs (56 atoms, 48 k-points, spin-polarised): 8.0 min (bands at 76 k-points) and 8.9 min (bands at 47 k-points) on 16 vCPUs (Intel Xeon).", "Together these used 21 vCPU-hours."]}}